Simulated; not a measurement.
{"film": "amorphous InGaZnO₄ (cooled at 270 K/ps)", "defect": "an oxygen vacancy", "method": "Plane-wave PAW DFT in VASP 6.6.1, with the potentials In_d, Ga_d_GW, Zn, O and H, at 450 eV, in a periodic amorphous cell of about 72 metal atoms, made self-consistent at the one k-point (¼, ¼, ¼). Each run begins with a rough one in PBEsol, which in a charged cell gives a BRMIX warning, as it starts from neutral atoms. Every run is a single point at a structure that r²SCAN relaxed in our DFT code, in a cell that a learned potential had quenched. A defect's structure is a minimum from a search about one site. It needn't be the lowest there, nor its charge the stable one. The cell has one defect for about 100 O, and a uniform background cancels any charge. Its O are matched to the perfect film's by the least movement, which also names any vacant site, and a distance from the defect is from the nearest of that site and its H. r²SCAN and LAK are meta-GGAs, and HSE06 is a screened hybrid. A shift is a core electron's binding energy, as XPS sees it, less its element's mean in the perfect cell. An initial-state shift has no hole, and is that of the depth of r²SCAN's 1s level, for the metals too. A shift with the hole comes from the cost in total energy of taking an electron from one atom's O 1s, In 3d, Ga 2p or Zn 2p shell and out of the cell, while the valence electrons relax, without spin, and the atoms and the other core electrons are held. That cost less the 1s level's depth is set against its mean over eight O, or two atoms of that metal, drawn at random from the perfect cell, and the difference is added to the initial-state shift. A defect's cell is aligned with the perfect one on the levels of the half of the atoms that lie furthest from the defect. The atoms described are any hydroxyl's O, the nearest metal to any H on metal and, where electrons are trapped, the nearby metal or pair of metals whose spheres gain most s electrons in r²SCAN. Beside an H, those must also match the metals that hold the electrons in our DFT code. If that leaves no O or no metal, the most changed one is added, which is that within 4 Å whose 1s level the defect moves most, up or down. In, Ga and Zn count as bonded to O within 2.65, 2.35 and 2.5 Å, and to H within 2.45, 2.2 and 2.25, and H to O within 1.3.", "film's_making": "The film is modelled by 8 cubic, periodic and stoichiometric cells of 168 atoms, with no surface and no hydrogen of their own. A learned potential cooled each from a melt, at 270 K/ps from 1,900 to 700 K, at no pressure. r²SCAN relaxed the cells to zero pressure, though a cube keeps a shear stress of about 1 GPa, and aged them: it put a vacancy (neutral, and +2) or a proton at each O, or a hydride beside each metal atom, relaxed, undid that and relaxed again, and kept any form that was over 0.04 eV lower with no O–O or metal–metal bond. A wider search can still find lower ones. A sputtered or ALD film isn't made so, and its structure may differ.", "known_errors": "An initial-state shift can have the wrong sign beside a defect: in our first 450 or so defects, r²SCAN's hole added 0.4 to 1.0 eV at a hydroxyl, and took 0.3 to 1.0 eV from a metal with trapped electrons, 0.2 ± 0.1 from a hydride's metal and 0.1 ± 0.2 from an O beside a vacancy. Beside a charged defect that was alone, with no free carriers, the shifts would be roughly 0.2 eV higher for each positive charge and lower for each negative one, which can be 100% of them, and that isn't added. The few drawn atoms leave the zero of the shifts with a hole unsure by about 0.04 eV, or 8% of a shift of 0.5 eV. In five defects' cells, a cutoff of 600 eV or four k-points moved r²SCAN's shifts by at most 0.01 eV, or 2% of their mean size. Between gases, such shifts were within about 5% of those of PySCF with all electrons, though each metal had only two or three gases. No larger cell was tried, and no second code has repeated a film.", "lab_check": "Against hydroxyls' measured O 1s shifts in eight crystalline hydroxides and oxyhydroxides, r²SCAN's were 14% (0.16 eV) off on average, mostly too small, which passes our bar of 25%. LAK's and HSE06's were 12% off. In amorphous InGaZnO₄, ZnGa₂O₄ and ZnAl₂O₄, seven separations of O 1s from a metal's line, less the same in that metal's own oxide, were 92% (0.23 eV) off in r²SCAN, which misses that bar, though the sources themselves scatter by 0.1 to 0.3 eV. The shifts of metal–metal bonds in GaSe and InSe had the right sign and were 33% too small, but are too few for a test. No shift at a vacancy or a hydride was checked.", "series": "XPS shifts: oxygen vacancies in amorphous InGaZnO₄ (cooled at 270 K/ps)", "cell": {"name": "cell 6, site 118", "atoms_with_no_defect": "In24 Ga24 Zn24 O96", "side_Å": 12.91, "film's_density_g/cm³": 5.75}, "charge": "0", "metals_about_the_vacant_site_in_the_perfect_film": "In2Ga", "atoms_within_4_Å_of_the_defect_or_described_below,_by_their_numbers_in_this_cell,_xyz_in_Å": "the vacant site: 0.00 0.00 0.00; Ga 27: 0.98 -0.30 0.35; In 19: -1.23 -1.31 -0.95; O 126: 1.43 1.51 0.67; O 82: 2.10 -0.61 -1.21; O 163: -1.71 2.38 -0.35; In 17: 0.32 2.99 -0.23; O 90: 2.52 -0.78 1.47; O 146: 0.49 2.16 -2.21; O 92: -0.81 -3.03 0.22; O 159: -2.89 -1.09 0.73; Zn 61: 2.23 1.20 -1.99; O 122: -2.70 0.02 -1.89; In 3: -1.74 1.82 -2.52; Zn 66: 1.52 -1.82 -2.72; O 112: -0.38 -1.98 -3.02; O 106: 0.75 -0.73 3.58; Zn 70: 3.43 -1.57 -0.13; O 144: -2.34 1.35 2.66; Ga 31: -3.02 -0.32 2.47; Zn 63: -3.12 2.11 1.07; In 1: 3.35 1.46 1.52", "about_this_form": ["The film doesn't go back once this defect is undone, so its changes include a lasting rearrangement."], "atoms": [{"line": "O 1s of atom 106", "is": "the most changed O within 4 Å", "neighbours_(and_how_many_O_each_metal_has)": "In at 2.05 Å (5 O), In at 2.08 Å (6 O), In at 2.12 Å (6 O)", "from_the_defect_Å": 3.73, "in_the_perfect_film": "Ga at 1.91 Å (4 O), In at 2.17 Å (6 O), In at 2.20 Å (5 O), In at 2.27 Å (6 O)", "moved_from_there_Å": 0.28, "initial-state_shift_in_r²SCAN_eV": -0.5, "of_which_the_change_from_the_perfect_film_eV": -1.13, "shift_with_the_hole_eV": {"r²SCAN": -0.72, "LAK": -0.75, "HSE06": -0.7}}, {"line": "Ga 2p of atom 27", "is": "a metal with a share of the trapped electrons", "neighbours": "O at 1.90, 1.95 and 1.97 Å; nearest metal In at 2.76 Å", "from_the_defect_Å": 1.08, "in_the_perfect_film": "O at 1.82, 1.85, 1.90 and 1.91 Å; nearest metal In at 3.04 Å", "moved_from_there_Å": 1.13, "s_electrons_gained_in_r²SCAN": 0.11, "initial-state_shift_in_r²SCAN_eV": 0.02, "of_which_the_change_from_the_perfect_film_eV": -0.35, "shift_with_the_hole_eV": {"r²SCAN": -0.57, "LAK": -0.61, "HSE06": -0.61}}, {"line": "In 3d of atom 19", "is": "a metal with a share of the trapped electrons", "neighbours": "O at 2.12, 2.19, 2.27, 2.34 and 2.37 Å; nearest metal Ga at 2.76 Å", "from_the_defect_Å": 2.04, "in_the_perfect_film": "O at 2.07, 2.14, 2.14, 2.19, 2.29 and 2.35 Å; nearest metal Ga at 2.95 Å", "moved_from_there_Å": 0.12, "s_electrons_gained_in_r²SCAN": 0.08, "initial-state_shift_in_r²SCAN_eV": 0.18, "of_which_the_change_from_the_perfect_film_eV": 0.05, "shift_with_the_hole_eV": {"r²SCAN": -0.2, "LAK": -0.22, "HSE06": -0.29}}], "other_atoms_within_4_Å": {"columns": "the atom (and its neighbours), its distance from the defect in Å, its initial-state shift in r²SCAN, and the change in that from the perfect film, in eV", "rows": ["O 126 (In2Ga, was In3Ga) 2.19 0.14 -0.24", "O 82 (GaZn3, was InZn3) 2.50 -0.20 -0.15", "O 163 (In2Zn2) 2.95 -0.12 -0.12", "In 17 (5 O) 3.02 0.07 -0.50", "O 90 (In2GaZn) 3.02 -0.11 -0.25", "O 146 (In3Zn) 3.13 -0.11 -0.54", "O 92 (In3) 3.15 -0.37 -0.36", "O 159 (In2Ga2) 3.18 0.27 -0.18", "Zn 61 (4 O, was 3 O) 3.22 -0.07 -0.77", "O 122 (In3Ga) 3.29 0.10 -0.27", "In 3 (6 O) 3.56 -0.06 -0.14", "Zn 66 (5 O, was 4 O) 3.61 0.04 -0.30", "O 112 (InGaZn2) 3.63 0.38 -0.47", "Zn 70 (4 O) 3.77 -0.21 -0.02", "O 144 (Ga2Zn) 3.79 -0.15 -0.18", "Ga 31 (4 O) 3.92 -0.23 -0.14", "Zn 63 (4 O) 3.92 -0.36 -0.09", "In 1 (5 O, was 6 O) 3.95 0.22 0.03"]}, "initial-state_shifts_in_r²SCAN_of_the_cell's_95_O": {"mean_change_from_the_perfect_film_of_the_11_within_4_Å_eV": -0.35, "greatest_eV": {"here": 0.7, "at_the_same_sites_in_the_perfect_film": 0.85}, "number_over_+0.8_eV": {"here": 0, "at_the_same_sites_in_the_perfect_film": 1}}, "mean_seconds_for_one_hole_on_16_vCPUs,_with_the_last_two_starting_from_r²SCAN's_orbitals": {"the start in PBEsol": 224, "r²SCAN": 411, "LAK": 513, "HSE06": 2433}, "run_times": ["r²SCAN ground state, with core levels and field gradients, in VASP, 2 runs (167 to 168 atoms): 670 to 844 s each on 16 vCPUs (AMD EPYC, Intel Xeon).", "single points with a core hole in r²SCAN, then LAK, then HSE06, in VASP, 3 runs (167 atoms): 2,870 to 4,039 s each on 16 vCPUs (AMD EPYC, Intel Xeon).", "LAK ground state, with core levels and field gradients, in VASP (167 atoms): 1,143 s on 16 vCPUs (AMD EPYC).", "HSE06 ground state, with core levels and field gradients, in VASP (167 atoms): 2,720 s on 16 vCPUs (Intel Xeon)."]}